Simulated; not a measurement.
{"formula": "BaAg2Zn4", "space_group": "I4/mmm", "property": "optical response and colour of a metal", "method": {"name": "r²SCAN", "program": "dft", "known_error": "In our tests on 21 metals, its reflectance near 633 nm missed the measured one by 4 percentage points in the median, but by 19 to 28 in copper, TiN and AuAl₂, and in an earlier test by 38 in VN."}, "notes": ["The spectrum is that of independent particles, without local fields or spin–orbit coupling. The free electrons' damping isn't calculated, but taken as 0.1 eV. The transitions between bands are smeared by 0.1 eV, and their lifetimes, which would smooth peaks and dips, are left out.", "A reflectance is a flat surface's at normal incidence, and the colour is that of its mirror reflection in daylight. They and ε are means over polarisations. The film is free-standing and has that mean ε, and the sunlight is AM1.5G. The sphere is far smaller than the wavelength, and a value for a range is a mean over photon energy. The dip is the lowest clear local minimum from 390 to 750 nm, and its place is only rough.", "r²SCAN puts the filled d bands of Ag too high, so any transitions from them begin too low, in a true metal by some tenths of an eV.", "The lowest plasmon is taken as the first energy at which ε₁ rises through zero with an ε₂ under 2, or under 5 if that zero is sharp. The strongest peak of energy loss can lie far higher. Over 8 eV ε₁ often grazes zero, so the plasmon can be many eV wide, and another zero could have counted. Its energy hasn't been tested against measurement."], "structure": {"cell": {"a": 6.986, "c": 5.547}, "sites": [["Ba", "2a", 0, 0, 0], ["Ag", "4d", 0, 0.5, 0.25], ["Zn", "8h", 0.3152, 0.3152, 0]], "relaxed_in": "r²SCAN", "starting_structure": "a calculated one from the Alexandria database"}, "values": {"unscreened_plasma_energy_of_free_electrons_eV": 4.68, "least_unscreened_plasma_energy_over_polarisations_eV": 4.56, "polarisation_of_plasmon_and_onset": "none, as they are those of the mean ε", "lowest_plasmon_eV": 10.58, "interband_onset_eV": null, "reflectance_percent": {"450 nm": 66, "550 nm": 60, "633 nm": 59, "650 nm": 60}, "permittivity_at_633_nm": {"ε1": -3.8, "ε2": 24}, "dip_in_reflectance": {"wavelength_nm": 610, "reflectance_percent": 59}, "interband_ε2": {"0.5 eV": 83, "0.75 eV": 46, "1 eV": 25, "1.25 eV": 25, "1.5 eV": 27, "2 eV": 24, "3 eV": 12, "5 eV": 3.1}, "plasmonic_quality_−ε1/ε2_at_633_nm": 0.16, "colour_CIELAB": {"L*": 82, "a*": -1, "b*": -5, "C*": 5}, "sunlight_absorbed_by_an_opaque_piece_percent": 35, "daylight_through_a_10_nm_film_percent": 17, "width_of_hyperbolic_range_eV": 0.0, "absorption_of_a_small_sphere_in_water_um2_per_um3": {"400 to 700 nm": 13, "700 to 1350 nm": 5.0}, "mean_interband_ε2_from_800_to_2500_nm": 37}, "ground_state": {"method": "r²SCAN", "program": "dft", "energy_above_hull_meV_per_atom": 108, "magnetic_order": "none"}, "notes_on_the_results": {"notes": ["The free electrons' plasma energy is 4.68 eV (4.6 across c and 4.9 along c). The mean ε₁ first rises through zero at 1.42 eV, but with an ε₂ of 26 that is too damped to count as a plasmon. The lowest zero that is sharp, or has little loss, is the plasmon at 10.58 eV.", "Up to 8 eV, the mean ε₂ of the transitions between bands has a local peak of 87 at 0.5 eV. It is already over 1 at 0.3 eV, the lowest energy that is looked at, so no onset is given. A clear window, in which it stays under 1 just above the plasmon, is looked for only where the plasmon lies under 5 eV.", "At 633 nm, depending on the polarisation, it reflects 62% across c and 53% along c, a contrast of 9 points.", "The absorption of a small sphere of it in water has no strong, clear peak between 0.5 and 5 eV, but rises to 155 μm² per μm³ by 5 eV. The sphere's plasmon needs ε₁ near −3.5 and a small ε₂.", "From 1.04 eV to 1.64 eV, ε₁ is negative for one polarisation and positive for another. But to count as hyperbolic it has to be larger in size than ε₂ in both, and no such range is 0.05 eV wide. Within that stretch it comes nearest at 1.20 eV, where ε is 7.1 + 29i across c and −27 + 20i along c."]}, "run_times": {"this_property": ["r²SCAN single point with independent-particle optics (7 atoms, 8×8×8 k-mesh, 95 bands, k·p interpolation between the k-points): 91 s on 4 vCPUs (Intel Xeon)."]}}